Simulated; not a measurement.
{"formula": "SrV4O9", "space_group": "P4/n", "property": "lattice thermal conductivity", "of": {"temperature_K": 600}, "method": {"name": "the phonons' Boltzmann equation with three-phonon, four-phonon and isotope scattering but none by spins, and wave-like tunnelling between branches, on forces from r²SCAN+U", "program": "The DFT code, phono3py 4.13 and FourPhonon 1.3, with our own scripts for the force constants", "known_error": "In our test of r²SCAN near 300 K on 44 crystals that are bonded in three dimensions, it lay typically 13% above single crystals' measured values and 50% above polycrystals', and one in ten was off by a factor of 2. None of those was a metal or a magnet, or held hydrogen."}, "notes": ["The conductivity is a mean over directions, for the perfect lattice as it is at 0 K, whether or not that survives to this temperature.", "The force constants were fitted to the forces in 50 randomly displaced supercells, with Born charges found by perturbation theory with PBEsol+U, on the crystal as relaxed in that.", "The forces are those of the antiferromagnetic state that was calculated, at 0 K. Heat that the spins carry is left out, and so is their scattering of phonons. That scattering would lower the lattice's part, above all where the spins are disordered. In our test at 300 K, MnF₂, MnO and MnTe, and NiO and Fe₂O₃ with a U, came out at 0.7 to 1.4 times their measured conductivities, but Cr₂O₃ at 3.4 times.", "The strongest bonds set the cubic forces' share, which says little of a loosely held atom.", "The carriers' medians are weighted by the heat that each mode carries, and that of the free path needn't be the product of the other two. These medians follow whichever modes still carry the heat, so more scattering can raise them.", "The carriers' speed along a direction is only its part that way, and the figures that name no direction are of the mean.", "Branches are counted from the lowest at each wavevector.", "The phonons' mesh has 225 wavevectors, and a listed mode's share of the heat is that of all its equivalent wavevectors together. The modes nearest Γ also stand for the longer waves that the mesh misses, so their shares, and those of the lowest frequencies, depend on the mesh.", "Tunnelling between branches is in the conductivity, and is left out of the shares of the heat and of the medians. Tunnelling isn't calculated again for any figure in grains, with one isotope or without four-phonon scattering.", "The grains' walls are taken to scatter every phonon.", "The heat capacity and the diffusivity too are the vibrations' alone.", "Wavevectors q are in the reciprocal axes of the conventional cell.", "The remaining notes are on the crystal's structure and ground state.", "r²SCAN+U can choose the wrong magnetic order, or give one to a crystal that really has none.", "A U can give moments to a compound with one d electron that really has none, as it does the metal SrVO₃, and VO₂, whose ions really pair."], "caution": "The crystal's structure or ground state is in some doubt; see the notes after the results.", "values": {"conductivity_W_per_m_K": 3.7, "conductivity_by_axis_W_per_m_K": {"a": 4.5, "b": 4.5, "c": 1.9}, "isotopically_pure_conductivity_W_per_m_K": 3.7, "conductivity_in_100_nm_grains_W_per_m_K": 2.9, "lattice_thermal_diffusivity_mm2_per_s": 1.3, "isochoric_heat_capacity_MJ_per_m3_K": 2.83, "heat_carriers": {"median_free_path_nm": 21, "median_speed_km_per_s": 3.1, "median_lifetime_ps": 6.1, "percent_of_heat_capacity_that_carries_half_the_heat": 0.52}, "heat_carriers_along_the_best_direction": {"median_speed_km_per_s": 2.7, "median_lifetime_ps": 6.6, "percent_of_heat_capacity_that_carries_half_the_heat": 0.31}, "heat_carriers_along_the_worst_direction": {"median_speed_km_per_s": 1.9, "median_lifetime_ps": 4.0, "percent_of_heat_capacity_that_carries_half_the_heat": 0.56}, "frequency_below_which_heat_is_carried_cm-1": {"50%": 60, "90%": 357}, "percent_of_heat_by_frequency_cm-1": {"0 to 100": 77, "100 to 200": 8, "200 to 300": 2, "300 to 400": 4, "400 to 500": 3, "500 to 600": 2, "over 600": 3}, "percent_of_heat_by_branch": {"1": 16, "2": 29, "3": 25, "4": 4, "5": 4, "6": 1, "7 to 84": 20}, "modes_that_carry_the_most_heat": [{"branch": 3, "at": "q = (1/5, 0, 0)", "equivalent_wavevectors": 4, "frequency_cm-1": 55, "speed_km_per_s": 6.5, "lifetime_ps": 15, "percent_of_heat": 8.2}, {"branch": 2, "at": "q = (1/5, 0, 0)", "equivalent_wavevectors": 4, "frequency_cm-1": 29, "speed_km_per_s": 4.4, "lifetime_ps": 26, "percent_of_heat": 6.5}, {"branch": 3, "at": "q = (1/5, 0, 1/9)", "equivalent_wavevectors": 8, "frequency_cm-1": 62, "speed_km_per_s": 6.0, "lifetime_ps": 8.2, "percent_of_heat": 6.0}, {"branch": 2, "at": "q = (1/5, 0, 1/9)", "equivalent_wavevectors": 8, "frequency_cm-1": 36, "speed_km_per_s": 4.1, "lifetime_ps": 12, "percent_of_heat": 4.3}, {"branch": 2, "at": "q = (1/5, 1/5, 1/9)", "equivalent_wavevectors": 8, "frequency_cm-1": 50, "speed_km_per_s": 4.4, "lifetime_ps": 11, "percent_of_heat": 4.0}, {"branch": 2, "at": "q = (1/5, 1/5, 0)", "equivalent_wavevectors": 4, "frequency_cm-1": 45, "speed_km_per_s": 4.7, "lifetime_ps": 16, "percent_of_heat": 3.8}, {"branch": 1, "at": "q = (1/5, 0, 1/9)", "equivalent_wavevectors": 8, "frequency_cm-1": 25, "speed_km_per_s": 2.6, "lifetime_ps": 17, "percent_of_heat": 2.3}, {"branch": 1, "at": "q = (1/5, 0, 0)", "equivalent_wavevectors": 4, "frequency_cm-1": 25, "speed_km_per_s": 3.1, "lifetime_ps": 19, "percent_of_heat": 2.2}], "heat_capacity_weighted_anharmonic_linewidth_percent_of_frequency": 2.9, "cubic_forces_at_classical_thermal_displacements_percent_of_harmonic": 22, "four_phonon_percent_of_heat_carrying_phonons_scattering": 12, "tunnelling_percent_of_conductivity": 17}, "structure": {"origin_choice": 2, "cell": {"a": 8.352, "c": 5.331}, "sites": [["Sr", "2c", 0.25, 0.25, 0.3546], ["V", "8g", 0.0373, 0.6589, 0.1205], ["O", "2a", 0.25, 0.75, 0], ["O", "8g", 0.0065, 0.6739, 0.4171], ["O", "8g", 0.0421, 0.1426, 0.0314]], "relaxed_in": "r²SCAN+U (U = 1 eV on V)", "starting_structure": "a measured one from the Crystallography Open Database"}, "ground_state": {"method": "r²SCAN+U", "program": "dft", "energy_above_hull_meV_per_atom": 17, "magnetic_order": "antiferromagnetic", "kind_of_order_is_decided_in_this_method": false}, "notes_on_the_results": {"notes": ["The conductivity would be 17% higher without four-phonon scattering, and unchanged in the relaxation-time approximation.", "Our own correction for the longest sound waves, which phono3py's mesh samples poorly, gives 15% of the conductivity.", "A separate calculation of its harmonic spectrum, by frozen waves, found no imaginary mode at its own wavevectors.", "The remaining notes are on the crystal's structure and ground state.", "The magnetic order is undecided, since the lowest states are too close to rank with confidence."]}, "run_times": {"this_property": ["Drawing of randomly displaced supercells: 2 s on 4 vCPUs (AMD EPYC).", "r²SCAN+U single point, 54 runs (spin-polarised): from 20 s (84 atoms, 3 k-points) to 3.6 min (140 atoms, 2×2×2 k-mesh) on 16 vCPUs, summing to 47 min.", "PBEsol+U single point, 3 runs (28 atoms, spin-polarised): from 15 s (24 k-points) to 70 s (128 k-points) on 4 vCPUs, summing to 1.8 min.", "PBEsol+U search for the lowest filling of the orbitals (28 atoms, 8 k-points, spin-polarised, light settings): 19 s on 4 vCPUs (Intel Xeon 6975P-C).", "PBEsol+U relaxation (28 atoms, 24 k-points, spin-polarised, 5 steps): 35 s on 4 vCPUs (Intel Xeon 6975P-C).", "PBEsol+U single point with band energies, 2 runs (28 atoms, 128 k-points, spin-polarised): 72 s (bands at 70 k-points) and 2.8 min (bands at 78 k-points) on 4 vCPUs.", "PBEsol+U DFPT permittivity and Born charges with their ground state (28 atoms, 54 k-points, 96-point k-mesh for the field's response in a reduced basis, spin-polarised): 7.9 min on 16 vCPUs (AMD EPYC).", "phono3py and FourPhonon, phonon Boltzmann transport with three-phonon scattering and randomly sampled four-phonon processes, after a fit of force constants to given forces (28 atoms, 225 three-phonon q-points): 5.0 min on 16 vCPUs (AMD EPYC).", "Together these used 16 vCPU-hours."]}}